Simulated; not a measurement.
{"formula": "Nb2Ni3S8", "space_group": "Pbam", "property": "electric field gradients and quadrupole couplings", "method": {"name": "r²SCAN", "program": "our DFT code", "known_error": "In our tests on 74 crystals, 83 quadrupole couplings of various elements lay typically 10% from the measured ones, and within 25% four times in five, though small ones can be far off."}, "notes": ["The gradients are for atoms at rest. Vzz is the tensor's principal value of largest size. A coupling is the size of eQVzz/h, for the isotope's tabulated quadrupole moment Q (Stone, IAEA, INDC(NDS)-0833, 2021). A site's number counts its element's sites in the structure's order."], "caution": "Some of these results are doubtful; see the notes after them.", "structure": {"cell": {"a": 10.369, "b": 14.232, "c": 3.332}, "sites": [["Ni", "2a", 0, 0, 0], ["Ni", "4g", 0.1482, 0.267, 0], ["Nb", "4h", 0.1878, 0.8742, 0.5], ["S", "4g", 0.0138, 0.8451, 0], ["S", "4g", 0.2119, 0.0004, 0], ["S", "4h", 0.0791, 0.3594, 0.5], ["S", "4h", 0.2326, 0.7079, 0.5]], "relaxed_in": "r²SCAN", "starting_structure": "a calculated one from the Open Quantum Materials Database"}, "values": {"sites": {"Ni1": {"Vzz_1e21_V_per_m2": -9.77, "asymmetry": 0.3, "isotope": "61Ni", "quadrupole_coupling_size_MHz": 38.3, "highest_NQR_line_MHz": 19.4}, "Ni2": {"Vzz_1e21_V_per_m2": -6.21, "asymmetry": 0.54, "isotope": "61Ni", "quadrupole_coupling_size_MHz": 24.3, "highest_NQR_line_MHz": 12.7}, "Nb": {"Vzz_1e21_V_per_m2": -6.89, "asymmetry": 0.42, "Vzz_axis": "at 46° to its shortest bond (to S)", "isotope": "93Nb", "quadrupole_coupling_size_MHz": 53.3, "highest_NQR_line_MHz": 8.75}, "S1": {"Vzz_1e21_V_per_m2": 4.96, "asymmetry": 0.76, "isotope": "33S", "quadrupole_coupling_size_MHz": 8.33, "highest_NQR_line_MHz": 4.55}, "S2": {"Vzz_1e21_V_per_m2": 6.28, "asymmetry": 0.33, "isotope": "33S", "quadrupole_coupling_size_MHz": 10.5, "highest_NQR_line_MHz": 5.37}, "S3": {"Vzz_1e21_V_per_m2": -6.08, "asymmetry": 0.68, "isotope": "33S", "quadrupole_coupling_size_MHz": 10.2, "highest_NQR_line_MHz": 5.48}, "S4": {"Vzz_1e21_V_per_m2": -6.63, "asymmetry": 0.45, "isotope": "33S", "quadrupole_coupling_size_MHz": 11.1, "highest_NQR_line_MHz": 5.75}}}, "ground_state": {"method": "r²SCAN", "program": "our DFT code", "energy_above_hull_meV_per_atom": 0, "magnetic_order": "none"}, "notes_on_the_results": {"notes": ["By Löwdin's projections, Nb's d orbitals hold 4.00 electrons, and dxy + dx²−y² − (dxz + dyz)/2 − dz² is +0.01, with z along the axis of Vzz. These counts move charge from anions to cations, so they compare only between sites with like neighbours, and to about 0.03 electron. A positive imbalance makes Vzz more positive, but uneven p orbitals, which aren't counted, often outweigh it.", "The gradient at Ni1 and Ni2 is less sure than the known error says. In our repeats of gradients over 0.3 × 10²¹ V/m² that passed our other checks, our DFT code's and VASP's sizes differed by over a quarter at 17 of 48 sites of Ni and 12 of 44 of Ir, against 4% of all others.", "The remaining notes are on the crystal's structure and ground state.", "In r²SCAN, a gap as narrow as this crystal's is often half the real one, or less."]}, "run_times": {"this_property": ["Our DFT code, r²SCAN single point with electric field gradients (26 atoms, 84 k-points): 19 s on 16 vCPUs (AMD EPYC).", "Our DFT code, r²SCAN single point (26 atoms, 84 k-points): 32 s on 16 vCPUs (AMD EPYC).", "Together these used 14 vCPU-minutes."]}}